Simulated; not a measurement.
{"material": "amorphous SiO₂/largely crystalline HfO₂ with an oxide layer of 75% Ce and 25% Sr", "family": "dipole layers between amorphous silica and largely crystalline hafnia", "design": {"dopant": "Sr", "codopant": "Ce", "share": 75}, "added_cations_1e14_per_cm2": {"Ce": 5.44, "Sr": 1.81}, "method": "Learned potentials made this structure. NEP89 quenched the two films, and PET-MAD relaxed them, and then, with every mass set to 25 u, melted the middle of the stack at 5000 K, held it at 3200 K for 4.5 ps, cooled it to 1400 K in 9 ps and then to 100 K, and relaxed it. r²SCAN at 500 eV (PAW, Γ point, dipole correction) then relaxed it for up to 12 steps, towards 0.12 eV/Å. Atoms tagged 0 stayed where the potentials put them, and those tagged 2 moved as one body. The undoped stacks' and crystalline oxides' values were calculated beforehand in the DFT code, with the same PAW files. A threshold shift is the vacuum step of a blank, which is the same stack with a layer of HfO₂, less this stack's.", "check_against_measurements": "This method missed its check: for six elements, differences between mean shifts were 0.32 V off, where 0.25 was allowed and predicting no change gives 0.44. That supports a large change's direction, and not its size. The other quantities are unchecked. No measured shift was compared for Ce. Measured with Sr alone, in other stacks: the most negative of five caps of unknown dose (Kirsch et al., Applied Physics Letters, 2008), whose shifts were 0.25 to 0.6 V in size (Sivasubramani et al., VLSI Symposium 2007).", "limits": "There is no silicon channel, gate metal or fixed charge, and the layer was put at the interface by hand. The potentials have no explicit long-range electrostatics. PET-MAD's energies favour large dipoles more than r²SCAN's do, so it probably exaggerates differences between layers. The slab's free faces can set its gap. The melt's height is fixed by an assumed volume for each oxide, which the added thickness mostly repeats.", "note": "This is one small glass. Its step scatters from glass to glass by 0.6 to 1.2 V, depending on the layer, so only the mean of many is a prediction. A state's shares are as the DFT code divides it among the atoms, and another division would give other shares.", "zero_of_the_shifts": "The blank only adds HfO₂ to HfO₂, which should shift nothing, yet its vacuum step lies 0.26 ± 0.05 V from that of the stack with no layer, for an unknown cause. So the zero of these shifts is unsure by about that much, and those from the blank were mostly more negative than the measured ones.", "threshold_shift_of_all_cells_V": {"mean": -0.599, "standard_error": 0.063, "cells": 122, "mean_from_the_stack_with_no_layer": -0.347}, "left_out_of_the_mean_because": "the gap was under 0.2 eV", "r2SCAN": {"vacuum_step_hafnia_less_silica_eV": 0.251, "slab_gap_eV": 0.027, "highest_filled_state_shares": {"O": 0.95, "Si": 0.0, "Hf": 0.04, "Ce": 0.0, "Sr": 0.0}, "lowest_empty_state_shares": {"O": 0.03, "Si": 0.0, "Hf": 0.0, "Ce": 0.97, "Sr": 0.0}, "threshold_shift_V": -1.795, "largest_force_left_eV_per_angstrom": 0.083, "dopants": {"Ce": {"effective_coordination_number": 4.54, "oxygen_bond_angstrom": 2.195, "share_of_its_oxygens_on_Si": 0.5, "share_of_its_oxygens_on_Hf": 0.38}, "Sr": {"effective_coordination_number": 6.64, "oxygen_bond_angstrom": 2.532, "share_of_its_oxygens_on_Si": 0.31, "share_of_its_oxygens_on_Hf": 0.69}}, "Si_O_Si_bridges": 39, "oxygens_on_one_Si": 18, "O_O_bonds": 0}, "structure_from_the_learned_potentials": {"cell_angstrom": [10.5, 10.5, 30.0], "elements": "O Si Si Si O O O Si O O O O O O O Si O O Si Si O O Si O O Si O O Si O Si O Si O Si O O O Si O O O O O Si Si O O O Si O O O O Si O O Si O O O O O Si O Si O Si Si Si O O O O O Hf O Hf O O Hf Hf Hf Hf Hf O O O Hf O O O O Hf O Hf O O O O O O O O O O O O O Hf O Hf Hf O Hf Hf O O O O Hf Hf O O O Hf O O Hf O Hf Hf Hf O O O Hf O O O O Hf O O Ce O O O Ce O O O Ce Sr Ce O O Sr O Ce O Ce O O O O", "tags": "1110101001101010110001001000111010000111111011110110101010000101001110101111211111112121212222212212122212221221222111112111222111222211221221211111111111111111111111", "positions_angstrom": [[10.026, 7.85, 18.747], [7.164, 9.763, 10.626], [6.67, 9.061, 17.467], [6.634, 8.382, 7.74], [4.521, 0.505, 12.926], [3.826, 2.789, 9.054], [8.746, 9.921, 11.048], [9.465, 2.589, 8.507], [0.504, 2.255, 8.044], [1.652, 1.423, 16.695], [4.37, 5.979, 15.896], [0.215, 10.23, 8.001], [0.381, 9.992, 12.413], [9.564, 5.928, 6.32], [3.515, 2.583, 14.422], [0.152, 10.073, 6.366], [0.399, 4.627, 12.741], [7.33, 4.229, 11.522], [8.408, 1.641, 6.071], [4.251, 2.934, 7.515], [5.741, 6.997, 7.741], [9.103, 1.687, 13.298], [5.97, 5.375, 7.662], [7.142, 5.053, 6.599], [5.84, 6.406, 11.365], [5.689, 0.572, 6.333], [8.088, 7.968, 7.196], [10.138, 7.206, 8.63], [9.608, 9.01, 12.149], [10.081, 7.744, 11.229], [6.927, 5.394, 10.539], [8.391, 1.663, 7.705], [3.48, 3.589, 10.423], [6.766, 9.087, 9.182], [2.854, 0.858, 6.378], [1.548, 0.157, 5.706], [4.211, 0.313, 5.663], [1.29, 0.729, 10.204], [9.639, 6.706, 10.08], [6.746, 8.766, 11.837], [3.955, 5.118, 10.153], [2.928, 9.45, 14.356], [1.875, 3.702, 10.699], [4.683, 4.481, 7.216], [2.754, 5.861, 15.939], [1.609, 0.168, 11.661], [1.936, 6.295, 11.384], [9.312, 2.35, 10.077], [3.076, 2.492, 6.453], [3.728, 9.559, 13.04], [10.308, 5.266, 10.321], [6.43, 4.784, 9.098], [8.04, 6.513, 10.126], [9.149, 4.119, 8.111], [6.055, 7.536, 12.568], [2.651, 0.53, 7.988], [1.938, 7.102, 16.626], [9.586, 7.378, 7.097], [9.504, 0.503, 5.672], [8.792, 3.213, 5.672], [6.974, 1.133, 5.482], [2.074, 1.385, 12.632], [6.045, 9.573, 6.827], [3.618, 1.893, 12.993], [5.433, 1.809, 7.369], [8.686, 4.574, 6.617], [9.067, 8.582, 13.581], [0.67, 4.984, 14.297], [1.024, 4.937, 11.307], [1.196, 0.878, 8.622], [6.582, 0.735, 10.767], [10.424, 8.464, 6.2], [8.394, 2.684, 20.874], [3.088, 0.156, 18.832], [1.425, 2.6, 20.838], [8.37, 6.598, 19.109], [10.143, 1.248, 22.703], [3.14, 3.986, 20.394], [4.975, 7.888, 20.892], [8.392, 5.145, 20.509], [1.361, 1.324, 19.124], [10.059, 3.879, 20.317], [10.17, 9.295, 20.282], [6.677, 9.363, 20.467], [6.643, 5.027, 24.091], [4.109, 2.858, 11.744], [4.894, 8.979, 24.456], [4.795, 2.621, 20.819], [4.894, 7.611, 22.985], [5.651, 8.279, 16.506], [3.138, 3.777, 22.506], [6.643, 6.495, 22.697], [10.146, 3.777, 22.509], [10.142, 5.026, 24.094], [3.141, 1.248, 22.7], [4.851, 1.416, 18.999], [4.89, 3.73, 24.456], [1.395, 8.976, 24.457], [6.478, 2.645, 18.855], [10.142, 6.496, 22.701], [4.952, 10.449, 20.58], [1.395, 3.729, 24.468], [1.392, 0.919, 24.518], [8.393, 0.922, 24.517], [9.083, 2.105, 16.169], [8.389, 6.174, 24.515], [6.65, 3.775, 22.508], [4.894, 0.92, 24.51], [3.334, 5.446, 18.929], [4.893, 2.361, 22.985], [6.65, 9.024, 22.502], [3.139, 2.656, 16.446], [1.392, 7.611, 22.983], [1.392, 6.172, 24.515], [8.393, 7.613, 22.983], [6.321, 6.327, 15.793], [1.415, 7.899, 20.748], [1.298, 5.082, 20.424], [0.402, 3.58, 15.072], [7.2, 4.533, 15.69], [10.143, 10.273, 24.089], [3.149, 9.338, 20.404], [1.399, 10.432, 20.71], [4.944, 5.136, 20.767], [3.144, 6.497, 22.701], [6.645, 10.276, 24.087], [10.145, 9.025, 22.502], [8.377, 10.324, 20.373], [6.673, 3.923, 20.361], [8.356, 7.814, 20.828], [1.392, 2.364, 22.992], [8.395, 2.365, 22.99], [3.142, 10.272, 24.087], [8.398, 3.731, 24.467], [10.064, 5.936, 15.01], [3.379, 8.004, 18.867], [3.142, 5.025, 24.092], [6.646, 1.247, 22.698], [3.118, 2.729, 18.757], [4.894, 6.173, 24.518], [8.396, 8.979, 24.459], [4.924, 6.569, 19.366], [3.142, 9.024, 22.5], [4.603, 1.506, 16.969], [0.065, 1.332, 14.98], [6.208, 10.338, 18.381], [4.509, 8.113, 12.687], [2.15, 5.634, 14.418], [9.074, 4.302, 16.483], [6.603, 6.952, 13.924], [6.554, 5.49, 18.757], [2.384, 4.508, 16.731], [7.99, 2.137, 11.714], [8.408, 1.177, 18.329], [9.609, 8.155, 15.763], [6.746, 8.036, 18.818], [8.076, 9.449, 16.798], [3.095, 9.421, 16.677], [2.817, 9.543, 11.596], [1.442, 6.579, 18.867], [8.107, 6.708, 16.832], [3.593, 7.135, 10.602], [0.306, 9.739, 15.639], [10.33, 2.687, 18.754], [10.494, 10.45, 18.654], [9.866, 5.244, 18.458]]}, "structure_after_r2SCAN": {"cell_angstrom": [10.5, 10.5, 30.0], "elements": "O Si Si Si O O O Si O O O O O O O Si O O Si Si O O Si O O Si O O Si O Si O Si O Si O O O Si O O O O O Si Si O O O Si O O O O Si O O Si O O O O O Si O Si O Si Si Si O O O O O Hf O Hf O O Hf Hf Hf Hf Hf O O O Hf O O O O Hf O Hf O O O O O O O O O O O O O Hf O Hf Hf O Hf Hf O O O O Hf Hf O O O Hf O O Hf O Hf Hf Hf O O O Hf O O O O Hf O O Ce O O O Ce O O O Ce Sr Ce O O Sr O Ce O Ce O O O O", "tags": "1110101001101010110001001000111010000111111011110110101010000101001110101111211111112121212222212212122212221221222111112111222111222211221221211111111111111111111111", "positions_angstrom": [[10.01, 7.46, 18.464], [7.231, 9.731, 10.618], [6.645, 8.693, 17.292], [6.634, 8.382, 7.74], [4.576, 0.4, 12.855], [3.826, 2.789, 9.054], [8.821, 9.69, 10.968], [9.465, 2.589, 8.507], [0.504, 2.255, 8.044], [1.641, 1.089, 16.546], [4.329, 5.652, 15.604], [0.215, 10.23, 8.001], [0.427, 9.895, 12.392], [9.564, 5.928, 6.32], [3.586, 2.465, 14.376], [0.152, 10.073, 6.366], [0.206, 4.334, 12.617], [7.31, 4.254, 11.543], [8.408, 1.641, 6.071], [4.251, 2.934, 7.515], [5.741, 6.997, 7.741], [9.158, 1.429, 13.193], [5.97, 5.375, 7.662], [7.142, 5.053, 6.599], [5.828, 6.444, 11.258], [5.689, 0.572, 6.333], [8.088, 7.968, 7.196], [10.138, 7.206, 8.63], [9.681, 8.867, 12.12], [10.248, 7.606, 11.232], [6.942, 5.394, 10.526], [8.391, 1.663, 7.705], [3.499, 3.521, 10.446], [6.766, 9.087, 9.182], [2.854, 0.858, 6.378], [1.548, 0.157, 5.706], [4.211, 0.313, 5.663], [1.289, 0.672, 10.191], [9.708, 6.635, 10.071], [6.687, 8.812, 11.849], [3.937, 5.07, 10.194], [2.833, 9.436, 14.228], [1.897, 3.559, 10.699], [4.683, 4.481, 7.216], [2.714, 5.54, 15.711], [1.638, 0.083, 11.624], [1.952, 6.07, 11.573], [9.32, 2.354, 10.073], [3.076, 2.492, 6.453], [3.74, 9.495, 12.983], [10.43, 5.206, 10.197], [6.43, 4.784, 9.098], [8.108, 6.47, 10.159], [9.149, 4.119, 8.111], [6.079, 7.51, 12.518], [2.651, 0.53, 7.988], [1.924, 6.814, 16.364], [9.586, 7.378, 7.097], [9.504, 0.503, 5.672], [8.792, 3.213, 5.672], [6.974, 1.133, 5.482], [2.14, 1.292, 12.569], [6.045, 9.573, 6.827], [3.677, 1.794, 12.953], [5.433, 1.809, 7.369], [8.686, 4.574, 6.617], [9.113, 8.428, 13.528], [0.589, 4.599, 14.18], [0.998, 4.753, 11.297], [1.196, 0.878, 8.622], [6.739, 0.737, 10.743], [10.424, 8.464, 6.2], [8.387, 2.274, 20.646], [3.08, -0.208, 18.66], [1.425, 2.203, 20.632], [8.357, 6.208, 18.901], [10.146, 0.831, 22.494], [3.139, 3.615, 20.212], [4.986, 7.503, 20.685], [8.384, 4.742, 20.299], [1.342, 0.928, 18.953], [10.064, 3.488, 20.118], [10.167, 8.87, 20.087], [6.646, 8.979, 20.289], [6.646, 4.61, 23.882], [4.173, 2.783, 11.727], [4.898, 8.562, 24.247], [4.797, 2.238, 20.599], [4.898, 7.194, 22.776], [5.62, 7.924, 16.326], [3.142, 3.36, 22.296], [6.646, 6.078, 22.488], [10.15, 3.359, 22.299], [10.146, 4.608, 23.885], [3.144, 0.83, 22.491], [4.848, 1.04, 18.809], [4.894, 3.313, 24.247], [1.399, 8.559, 24.248], [6.483, 2.272, 18.635], [10.145, 6.078, 22.492], [4.94, 10.071, 20.394], [1.398, 3.312, 24.259], [1.396, 0.501, 24.309], [8.396, 0.505, 24.308], [9.033, 1.741, 16.016], [8.393, 5.757, 24.306], [6.653, 3.357, 22.299], [4.897, 0.503, 24.301], [3.35, 5.058, 18.75], [4.897, 1.944, 22.775], [6.654, 8.607, 22.293], [3.113, 2.356, 16.381], [1.396, 7.193, 22.774], [1.395, 5.755, 24.306], [8.397, 7.196, 22.774], [6.292, 5.986, 15.585], [1.398, 7.487, 20.503], [1.287, 4.68, 20.192], [0.4, 3.175, 14.916], [7.145, 4.2, 15.423], [10.146, 9.856, 23.879], [3.139, 8.942, 20.209], [1.384, 10.025, 20.527], [4.958, 4.757, 20.577], [3.148, 6.079, 22.492], [6.649, 9.859, 23.878], [10.148, 8.608, 22.292], [8.369, 9.908, 20.197], [6.659, 3.534, 20.158], [8.39, 7.402, 20.604], [1.396, 1.946, 22.783], [8.398, 1.948, 22.781], [3.146, 9.855, 23.878], [8.402, 3.313, 24.258], [10.0, 5.537, 14.924], [3.388, 7.621, 18.658], [3.145, 4.608, 23.883], [6.65, 0.83, 22.488], [3.102, 2.376, 18.559], [4.898, 5.756, 24.309], [8.4, 8.562, 24.249], [4.924, 6.183, 19.174], [3.146, 8.607, 22.291], [4.569, 1.148, 16.784], [0.091, 0.906, 14.887], [6.18, 9.971, 18.187], [4.506, 8.022, 12.712], [2.07, 5.26, 14.213], [9.006, 3.885, 16.329], [6.654, 6.787, 13.789], [6.545, 5.107, 18.528], [2.323, 4.245, 16.583], [8.028, 2.172, 11.772], [8.398, 0.78, 18.185], [9.638, 7.775, 15.739], [6.739, 7.663, 18.624], [8.056, 9.082, 16.628], [3.118, 9.081, 16.53], [2.854, 9.448, 11.515], [1.45, 6.172, 18.619], [8.057, 6.345, 16.649], [3.502, 7.009, 10.749], [0.334, 9.378, 15.601], [10.32, 2.303, 18.55], [10.475, 10.06, 18.48], [9.833, 4.853, 18.227]]}, "run_times": ["melt and quench of 2 cells with the learned potential PET-MAD, 64 runs (166 atoms): 2,033 to 5,588 s each on 4 vCPUs (AMD EPYC, Intel Xeon).", "r²SCAN relaxation, 128 runs (166 atoms): 487 to 14,001 s each on 16 vCPUs (AMD EPYC, Intel Xeon).", "HSE06 single point, 4 runs (166 atoms): 531 to 1,068 s each on 16 vCPUs (AMD EPYC, Intel Xeon)."]}